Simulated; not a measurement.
{"formula": "Y3CoSi3", "space_group": "C2/m", "property": "altermagnetism and spin splitting", "method": {"name": "r²SCAN", "program": "dft", "known_error": "Its classing of a given order agreed with a second analysis for all 137 antiferromagnets in our tests, so it is as sure as the calculated order and structure."}, "notes": ["The remaining notes are on the crystal's structure and ground state.", "r²SCAN puts the magnetic metals Cr, Fe and Co too low in energy beside many of their compounds, so one that has been made can seem unstable, most of all where that element is among its competing phases.", "r²SCAN can give a metal moments that are too large, or that the real one lacks, and can choose the wrong order."], "structure": {"cell": {"a": 10.465, "b": 4.187, "c": 13.505, "beta": 110.97}, "sites": [["Y", "4i", 0.028, 0, 0.3814], ["Y", "4i", 0.1023, 0, 0.9206], ["Y", "4i", 0.2478, 0, 0.2273], ["Co", "4i", 0.2526, 0, 0.5872], ["Si", "4i", 0.3558, 0, 0.4556], ["Si", "4i", 0.3893, 0, 0.9235], ["Si", "4i", 0.4448, 0, 0.7587]], "relaxed_in": "r²SCAN", "starting_structure": "a calculated one from the Open Quantum Materials Database"}, "values": {"is_altermagnet": false, "largest_spin_moment_within_a_sphere_μB": 1.09}, "ground_state": {"method": "r²SCAN", "program": "dft", "energy_above_hull_meV_per_atom": 11, "magnetic_order": "antiferromagnetic"}, "notes_on_the_results": {"notes": ["In the calculated order, spins are parallel out to 4.19 Å, and opposed in all of the Co–Co pairs at 4.96 Å and in all at 5.64 Å. The real crystal's pattern can be another.", "It isn't an altermagnet, since a translation takes one spin's atoms to the other's, which makes the two spins' bands the same at every k-point. None of the orders that were searched is one."]}}